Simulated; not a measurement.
{"formula": "SrZrO3", "space_group": "Pnma", "property": "relaxed structure and ground state", "method": {"name": "optB86b-vdW", "program": "VASP 6.6.1", "in_general": "The crystal is relaxed with density functional theory in VASP, a plane-wave PAW code, using optB86b-vdW, a nonlocal van der Waals functional, with spin. DFT starts from a learned potential's guess (PET-MAD or PET-OMat) where that lies near the starting structure, and from the starting structure too where the guess goes far. A few collinear magnetic orders are tried wherever a moment survives, and the relaxation keeps the starting symmetry unless such an order lowers it. All this is at 0 K, for perfectly ordered crystals, without zero-point energy, spin–orbit coupling or a Hubbard U. VASP gives the energies, forces and stresses, and our own optimiser moves the atoms and the cell, with the stress corrected for the finite cutoff."}, "values": {"volume_Å3_per_atom": 13.88, "density_g_per_cm3": 5.43, "formation_energy_eV_per_atom": -3.522, "band_gap_eV": 3.78, "least_direct_gap_eV": 3.81, "magnetic_order": "none"}, "structure": {"cell": {"a": 5.84, "b": 8.207, "c": 5.791}, "sites": [["Sr", "4c", 0.0317, 0.25, 0.4931], ["Zr", "4a", 0, 0, 0], ["O", "4c", 0.4808, 0.25, 0.5762], ["O", "8d", 0.2135, 0.5402, 0.7133]], "relaxed_in": "optB86b-vdW", "starting_structure": "a measured one from the Crystallography Open Database", "before_relaxation": {"space_group": "Pnma", "cell": {"a": 5.811, "b": 8.196, "c": 5.791}, "sites": [["Sr", "4c", 0.0242, 0.25, 0.496], ["Zr", "4a", 0, 0, 0], ["O", "4c", 0.488, 0.25, 0.589], ["O", "8d", 0.208, 0.525, 0.7197]]}}, "measured": ["Measured at an unlisted temperature: a = 5.811 Å, b = 8.196 Å and c = 5.791 Å (Cavalcante et al., Solid State Sciences 9, 1020, 2007; COD 1528398). The relaxed volume is 0.6% larger. In the measured cell, the relaxed fractional coordinates put every atom within 0.14 Å of its measured place."], "notes_on_the_results": {"notes": ["Relaxed SrZrO₃: space group Pnma, 20 atoms in the primitive cell, 13.88 Å³ per atom, 5.43 g/cm³", "Neighbours: Sr has 10 O (8 at 2.51 to 2.90 and 2 at 3.25 to 3.31 Å) [2 more O at 3.47 Å]. Zr has 6 O (4 at 2.10 and 2 at 2.11 Å) [ZrO₆ octahedron]. O1 has 2 Zr at 2.10 Å (155° apart) and 4 Sr (2 at 2.51 to 2.67 and 2 at 3.25 to 3.31 Å). O2 has 2 Zr at 2.10 and 2.11 Å (156° apart) and 3 Sr (1 at 2.54, 1 at 2.79 and 1 at 2.90 Å). The shortest Sr–Zr distance is 3.42 Å.", "Formation energy: −3.522 eV per atom, from fcc Sr (space group Fm-3m), hcp Zr (space group P6_3/mmc) and O₂ molecules.", "Magnetism: no moments survive from a start with parallel spins.", "Band gap (optB86b-vdW): 3.78 eV, indirect, from a point near k = (0, 0, 0.13) to Γ. At their nearest, the two edges' k-points lie 0.14 Å⁻¹ apart. The least direct gap is 3.81 eV, at Γ. Here k is in the reciprocal axes of the conventional cell."]}, "run_times": {"this_calculation": ["VASP, optB86b-vdW single point, 2 runs (20 atoms): 3.0 min (24 k-points, spin-polarised, light settings) and 3.5 min (72 k-points) on 32 vCPUs (AMD EPYC).", "The learned potential PET-OMat, finite-difference Hessian to precondition DFT's relaxation (20 atoms): 13 s on 4 vCPUs (AMD EPYC).", "VASP, optB86b-vdW relaxation (20 atoms, 24 k-points, 3 steps): 2.3 min on 32 vCPUs (AMD EPYC).", "VASP, optB86b-vdW single point with band energies (20 atoms, 36 k-points, bands at 116 k-points): 5.0 min on 32 vCPUs (AMD EPYC).", "Together these used 7.4 vCPU-hours."]}}